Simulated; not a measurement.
{"formula": "C16H6Cl2N4", "space_group": "P2_1/c", "property": "spin–orbit splittings at the band edges", "method": {"name": "r²SCAN with spin–orbit coupling", "program": "dft", "known_error": "In our tests on 11 semiconductors with no atom heavier than tellurium, r²SCAN's split-off energies were typically 5% under the measured ones (in Carrier and Wei, arXiv:cond-mat/0403409), while its gaps are usually too narrow, and its spin splittings have had only one test against measurement (Sakano et al., arXiv:1205.3005)."}, "notes": ["The bands, and so the gap, were made self-consistent with spin–orbit coupling, with no atom moved.", "The crystal has an inversion, which with time reversal keeps every level twofold, so no band's spins are split.", "Coordinates of k are in the reciprocal axes of the conventional cell."], "caution": "The crystal's structure or ground state is in some doubt; see the notes after the results.", "values": {"r²SCAN_gap_without_the_coupling_eV": 1.61, "r²SCAN_gap_with_the_coupling_eV": 1.61, "valence_top_at": "zone-boundary point k = (0, 0.5, 0.5)", "conduction_bottom_at": "zone-boundary point k = (0.5, 0, 0)", "valence_spin_splitting_meV": 0, "valence_spin_splitting_coefficient_α_eV_Å": 0, "conduction_spin_splitting_meV": 0, "conduction_spin_splitting_coefficient_α_eV_Å": 0}, "structure": {"cell": {"a": 3.69, "b": 19.114, "c": 8.999, "beta": 104.12}, "sites": [["C", "4e", 0.0477, 0.1445, 0.0205], ["C", "4e", 0.0729, 0.068, 0.812], ["C", "4e", 0.098, 0.5017, 0.1181], ["C", "4e", 0.1169, 0.5485, 0.9878], ["C", "4e", 0.1419, 0.618, 0.7937], ["C", "4e", 0.1584, 0.6943, 0.5804], ["C", "4e", 0.1621, 0.0824, 0.9691], ["C", "4e", 0.2531, 0.6803, 0.7351], ["H", "4e", 0.2405, 0.7433, 0.5374], ["H", "4e", 0.329, 0.0456, 0.0487], ["H", "4e", 0.4158, 0.7176, 0.8146], ["N", "4e", 0.1996, 0.0056, 0.7653], ["N", "4e", 0.2407, 0.6078, 0.9504], ["Cl", "4e", 0.1676, 0.1607, 0.2153]], "relaxed_in": "r²SCAN+rVV10", "starting_structure": "a measured one from the Crystallography Open Database"}, "ground_state": {"method": "r²SCAN+rVV10", "program": "dft", "energy_above_hull_meV_per_atom": 372, "magnetic_order": "none"}, "notes_on_the_results": {"notes": ["Without the coupling, neither edge is a threefold level that lies clear of the other bands, so no split-off energy is given.", "The remaining notes are on the crystal's structure and ground state.", "Its volume ends 6% smaller than in the measured structure from which it began. The calculation leaves out thermal and zero-point expansion.", "In our tests on crystals of molecules, so narrow a gap in r²SCAN+rVV10 was typically 25 to 40% narrower than HSE06's, which may itself be too narrow."]}, "run_times": {"this_property": ["r²SCAN single point, 2 runs (56 atoms): 6 s (18 k-points) and 16 s (80 k-points) on 16 vCPUs.", "r²SCAN single point with band energies, 3 runs (56 atoms, 18 k-points): from 11 s (bands at 47 k-points) to 15 s (bands at 21 k-points) on 16 vCPUs, summing to 37 s.", "r²SCAN+SOC single point with band energies (56 atoms, 18 k-points, with a search for the band edges over many further k-points): 48 s on 16 vCPUs (Intel Xeon).", "Together these used 29 vCPU-minutes."]}}